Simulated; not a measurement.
{"step": "RhCp(CO)2* → Rh(CO)2* + (Cp)*", "covered_by": "H*, 8 in the cell, or 5.1 a nm²", "abbreviations": {"Cp": "cyclopentadienyl, C5H5"}, "face": "Rh(111)", "about": "Part of a network of reactions for the thermal atomic layer deposition of Rh on itself. The slab was cut from the crystal at rev-vdW-DF2's lattice (a = 3.811 Å), and is 6.6 Å thick, with its lowest 50% of atoms held. In rev-vdW-DF2's tests of this slab with Cl, CO and an adatom, a finer k-mesh than the energies' moved an energy of adsorption by up to 0.01 eV (0.6%), a wider cell (where the site was the same) by 0.04 eV (2.1%), and more held layers by 0.06 eV (3.0%), where the percentages are of those energies' mean size. The clean slab has no moment in rev-vdW-DF2, but r²SCAN+rVV10 has a magnetic state that is 3 meV an atom lower, which isn't used.", "method": "Plane-wave PAW DFT in our DFT code. rev-vdW-DF2 made the structures and vibrations, from starts that learned potentials proposed, and r²SCAN+rVV10, optB88-vdW and RPBE are single points on those structures. optB88-vdW is close kin to rev-vdW-DF2, so their agreement shows little. RPBE has no dispersion, so it binds large fragments too weakly, to the slab and to each other. A star marks what is adsorbed. Energies are electronic, with no zero-point energy unless they say so. PET-MAD ran with D3 dispersion. The slab is Rh100, with its lowest 50 atoms held, in a cell of 1.57 nm² by 25 Å, with a dipole correction. Its k-mesh is 2×2 shifted for structures and 3×3 for energies, which are extrapolated from a Gaussian smearing of 0.2 eV. Each energy had a search for lower electronic states. rev-vdW-DF2's also tested for a magnet, and the other methods have spin only where it found one. In a bond or a structure the slab's atoms are marked (s) and the layer's (l), and z is from the slab's highest atom under the layer alone. Atoms count as bonded within 1.22 times the sum of their covalent radii plus 0.1 Å, and hollows of different stacking aren't told apart. Wavenumbers are with the slab held still, so by the reduced mass the stretch of a bond to one of its atoms is too low, by up to about half where that atom is much the lighter. The layer is held still too, so the stretch of a heavy atom's bond to one of its light atoms can be several times too low. The layer's copies are spectators, and whatever the equation names is added to them. Every structure has that same count, which stay whole on the slab but are arranged anew, and its energy is taken against the layer alone, as its own search arranged it, which needn't be the lowest way. What is added can squeeze the spectators into the rest of a small cell, which can cost more than on a wide face at this coverage. Only a metal atom that is added, bare or in a complex, may bond to spectators, and not if one of its ligands is their like. Any other bond to one counts as another species, and so as another step. Whether such a layer would form, or last at a process's temperature, isn't tested here. Each reactant and product is at its lowest found, in a cell of its own with the whole layer. But RhCp(CO)2* was sought by landing the free molecule, so a lower form may lie behind a barrier. A path may pass through such a form, and the values still count from the given one.", "the_layer_alone_in_rev-vdW-DF2": {"copies_by_their_bonds": {"H to 3 Rh": 8}}, "search": "The learned potential PET-MAD began 32 scans, tried tops in 80 further arrangements of the spectators, and refined the lowest. DFT tried 2 of its lowest paths, and a lower one may exist. Moves between sites, of the spectators too, are taken to be faster than the step.", "known_errors": ["Against 15 barriers of small molecules on Ru, Rh, Ir and NiAl, derived from measurements (three are those of functionals that match molecular beams, one of them RPBE), the mean absolute error was 0.41 eV (46% of the mean size) in rev-vdW-DF2, 0.50 (55%) in r²SCAN+rVV10, 0.35 (39%) in optB88-vdW and 0.16 (18%) in RPBE. On average rev-vdW-DF2 put the 7 from the gas 0.56 eV (77%) too low, the 5 splittings on the surface 0.29 eV (31%) too low and the 3 recombinations 0.28 eV (22%) too high. In rev-vdW-DF2, 29 differences between them of over 0.2 eV (0.87 on average) were 58% off, and 86% had the right sign. So rev-vdW-DF2 missed our pass mark (0.2 eV and 25%, with differences under 50% off and 85% right in sign). RPBE met it. Trends between faces are barely tested. No measured case had a halogen, a precursor or a large ligand, or was on Mo or a silicide.", "In all 26 whole reactions that were checked against tabulated enthalpies (of metal halides, carbonyls and RuO₄), all four methods put the way from the gaseous precursor to the film too far uphill, by a mean 1.6 to 1.9 eV a molecule (47% to 57% of the mean size). Their spread doesn't show this error, and how it's shared among the steps is unknown.", "That check is of clean faces. Among spectators only two values were checked, water's binding among O on Ru and CO's barrier to burning among O on Rh (with 0.44 of a layer, against the measured 0.5), and the mean absolute error was 0.18 eV (20% of the mean size) in rev-vdW-DF2, 0.33 (37%) in r²SCAN+rVV10, 0.18 (21%) in optB88-vdW and 0.27 (30%) in RPBE. These are too few for a pass.", "A lower arrangement may exist. A fragment that is no step's reactant has seldom had such a start.", "Of 161 random states and tops on covered faces, a search twice as long from another seed found one lower by over 0.1 eV for 29 (18%), by 1.12 eV at most, and only a higher one for 25. It found one for 1 of the 2 that had none.", "In 14 random cases with no spin in the narrower cells, VASP's r²SCAN+rVV10 gave the saddles' heights over their two ends within 0.008 eV of this program's on average (1.0% of their mean size), and 0.04 eV at worst."], "outcome": "On the lowest proposed path DFT couldn't converge this step's saddle, so the barrier is only an estimate, which may be too high or too low. The top is no stationary point: DFT relaxed it with its reacting coordinates held where PET-MAD's path was highest, and with springs on any other bond within the adsorbate that was about to part. ", "top_above_the_reactants_eV": {"clean": {"rev-vdW-DF2": 0.44, "r²SCAN+rVV10": 0.42, "optB88-vdW": 0.44, "RPBE": 0.63}}, "top_above_the_free_molecule_eV": {"clean": {"rev-vdW-DF2": -2.74, "r²SCAN+rVV10": -3.22, "optB88-vdW": -2.74, "RPBE": -0.79}}, "entrance": "PET-MAD pressed the molecule through the layer onto the slab and lifted it off in several ways, and DFT relaxed only the highest point of the lowest one or two, with the height of its centre held and springs that keep its bonds from stretching far, which can raise it. A point whose layer then moved by over 0.8 Å is passed over, so the easiest way in may be lower. It lay 3.2 Å from the slab, and at -0.59 eV against the free molecule in rev-vdW-DF2. So no clear barrier over the gas was seen, but the potential may hide one further in.", "in_rev-vdW-DF2": {"apart": {"RhCp(CO)2*": "Rh to 3 Rh; C to 1 Rh (×2)"}, "at_the_top": {"bonds_to_the_slab_Å": {"Rh1–Rh(s)": [2.53, 2.7, 2.7], "C2–Rh(s)": [2.2], "C4–Rh(s)": [2.16], "C6–Rh(s)": [2.2], "C12–Rh(s)": [1.96], "C14–Rh(s)": [1.97]}, "own_bonds_Å": {"C2–C4": 1.48, "C4–C6": 1.48, "C6–C8": 1.44, "C2–C10": 1.44, "C8–C10": 1.4, "Rh1–C12": 1.99, "C12–O13": 1.18, "Rh1–C14": 1.99, "C14–O15": 1.18}, "bader_charge_e": -0.34, "bader_charges_e": {"Rh1": 0.27, "C2": -0.09, "C4": -0.08, "C6": -0.09, "C8": -0.06, "C10": -0.07, "C12": 0.83, "O13": -1.08, "C14": 0.82, "O15": -1.08}, "work_function_eV": {"the_layer_alone": 5.48, "with_it": 5.1}, "wavenumbers_cm-1": "97i 32 43 62 73 90 146 155 167 204 206 290 309 374 382 387 413 424 492 539 546 702 750 781 786 794 835 862 939 947 1029 1032 1052 1209 1247 1296 1343 1384 1778 1796 2975 3017 3062 3077 3080", "to_the_nearest_spectators_Å": ["C4–H(l) 2.60", "H3–H(l) 2.61", "C4–H(l) 2.62"], "structure_Å": "Rh1 0.00 0.00 2.09; C2 -2.87 2.94 2.20; H3 -2.69 3.97 2.51; C4 -4.25 2.43 2.07; H5 -5.05 2.93 2.63; C6 -4.14 0.96 2.18; H7 -4.99 0.34 2.46; C8 -2.81 0.67 2.66; H9 -2.49 -0.31 3.01; C10 -2.06 1.85 2.68; H11 -1.05 1.99 3.10; C12 1.88 0.65 2.03; O13 2.60 0.85 2.94; C14 0.40 -1.95 2.04; O15 0.60 -2.67 2.95; Rh(s) -1.11 0.63 -0.09; Rh(s) 0.27 -1.79 0.08; Rh(s) 1.68 0.65 0.08; Rh(s) -2.41 2.94 0.04; Rh(s) -5.10 2.93 0.14; Rh(s) -3.78 0.59 0.05; H(l) -5.15 4.61 0.97; H(l) -2.42 6.08 1.00; H(l) -6.60 2.13 0.94"}}, "notes": ["On the clean face, the reactants are still whole on both sides of the saddle, so it only changes how they're bound. ", "The two faces' tops are bound in unlike ways, so their difference includes a change of path."], "doubts": ["Some of these results are doubtful; see the notes after them."], "notes_on_the_results": {"doubts": ["On PET-MAD 7 of 64 starts of RhCp(CO)2* on the clean face broke up, so it may split as it lands. Its state is only the lowest that stayed whole."]}, "run_times": ["a search for a fragment's layers with the learned potential PET-MAD (137 atoms): 1,607 s on 16 vCPUs (AMD EPYC).", "anneals by molecular dynamics, and relaxations with a learned potential, and not DFT (108 atoms): 67 s on one shared H100.", "relaxations with a learned potential, and not DFT (108 atoms): 1 s on one shared H100.", "rev-vdW-DF2 relaxation of a slab in our DFT code, 4 runs (108 atoms): 54 to 100 s each on 16 vCPUs (AMD EPYC, Intel Xeon).", "rev-vdW-DF2 single point on a slab in our DFT code, with a search for lower electronic states, 3 runs (108 atoms): 47 to 782 s each on 16 vCPUs (AMD EPYC).", "a search for a fragment's poses with the learned potential PET-MAD (115 atoms): 945 s on 16 vCPUs (AMD EPYC).", "a search for a step's saddles with the learned potential PET-MAD, 2 runs (115 to 123 atoms): 4,659 to 5,170 s each on 16 vCPUs (AMD EPYC).", "a search for a fragment's poses among spectators with the learned potential PET-MAD (123 atoms): 1,329 s on 16 vCPUs (AMD EPYC).", "rev-vdW-DF2 search for a saddle and its ends in our DFT code, with the learned potential PET-MAD choosing the steps (123 atoms): 9,246 s on 16 vCPUs (AMD EPYC).", "r²SCAN+rVV10 single point on a slab in our DFT code, with a search for lower electronic states, 2 runs (108 to 123 atoms): 353 to 486 s each on 16 vCPUs (AMD EPYC).", "optB88-vdW single point on a slab in our DFT code, with a search for lower electronic states, 2 runs (108 to 123 atoms): 99 to 162 s each on 16 vCPUs (AMD EPYC).", "RPBE single point on a slab in our DFT code, with a search for lower electronic states, 2 runs (108 to 123 atoms): 66 to 144 s each on 16 vCPUs (AMD EPYC, Intel Xeon).", "a run of our DFT code that needed more memory (123 atoms): 1,474 s on 16 vCPUs (AMD EPYC).", "rev-vdW-DF2 single point on a slab in our DFT code, with a search for lower electronic states (123 atoms): 549 s on 32 vCPUs (AMD EPYC).", "rev-vdW-DF2 force constants of an adsorbate by finite differences in our DFT code, 3 runs (123 atoms): 887 to 1,343 s each on 16 vCPUs (AMD EPYC)."]}